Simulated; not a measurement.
{"title": "On β-ZrF₄(100) with one added ZrF₄ unit, HBr hands one Br to one Zr atom, and leaves with one of the surface's halogen atoms", "sort": "barrier of a ligand exchange", "process": "A model of a step in thermal atomic layer etching. Materials and reagents are varied systematically, so this pair needn't be a known or workable etch.", "equation": "F* + HBr → Br* + HF", "notation": "A star marks what is bound to the surface. Each gas is the one written molecule, though some would condense or form dimers, as those of Al and Ga do strongly.", "surface": "β-ZrF₄(100) with one added ZrF₄ unit. The reacting atom is the added Zr. It starts with 6 F as neighbours, of which 2 F are terminal. Only paths that hand the ligand to that atom were searched. A deeper search found a form 0.06 eV lower in r²SCAN+rVV10, from which no path was sought.", "series": [{"series": "On fluorides and fluorinated surfaces, HBr hands one Br to a metal atom, and leaves with one of the surface's halogen atoms", "what_changes": "the surface", "here": "β-ZrF₄(100) with one added ZrF₄ unit"}, {"series": "On surfaces of ZrF₄, HBr hands one Br to a metal atom, and leaves with one of the surface's halogen atoms", "what_changes": "the face or the site", "here": "β-ZrF₄(100) with one added ZrF₄ unit"}, {"series": "On β-ZrF₄(100) with one added ZrF₄ unit, a reagent hands one Br to one Zr atom, and leaves with one of the surface's halogen atoms", "what_changes": "the reagent", "here": "HBr"}, {"series": "On β-ZrF₄(100) with one added ZrF₄ unit, HL hands one L to one Zr atom, and leaves with one of the surface's halogen atoms", "what_changes": "the ligand L", "here": "Br"}], "method": {"slab": "The slab was cut from the crystal, at r²SCAN+rVV10's lattice, as a stoichiometric and nonpolar one whose ending the learned potential PET-MAD chose. Both its sides were relaxed in r²SCAN+rVV10 before its lowest atoms were held. One formula unit was then put on top, in the lowest place that the potential found, as a model of a rough surface. A search with that potential then led to a lower form of its top, which DFT confirmed and relaxed. For this record DFT relaxed all but the 54 held atoms of the slab's 165 (Zr₃₃F₁₃₂), in a periodic cell of 12.59 by 12.59 Å at 75° (1.54 nm²) that is 30 Å high.", "dft": "Plane-wave PAW DFT, with a cutoff of 570 eV (around which the plane waves fade out), the Γ point alone, Gaussian smearing of 0.02 eV and a dipole correction. Each gas is one molecule in a box, at the same cutoff. Structures were converged on r²SCAN+rVV10's own forces, to 0.03 eV/Å unless a doubt says otherwise, by our optimiser, in which a learned potential only chooses the next point. Each energy is then a single point with a search for lower electronic states, magnetic ones included. The values in HSE06-D3(BJ), rev-vdW-DF2, RPBE and ωB97M-V are such single points on r²SCAN+rVV10's structures, and not those methods' own minima or saddles. RPBE has no dispersion term, so can put a state that dispersion binds, as it does a large adsorbed molecule, far too high.", "search": "Paths were searched with the potential PET-MAD (PET-MAD-S 1.6, learned from r²SCAN without spin), with D3(BJ) added. From 14 choices of reacting atoms it relaxed 224 poses with the bonds half made, tried to climb from 37 of them to saddles, and drove the bonds from 20 other starts, and found 42 paths, repeats included. The choices were of these sorts: H goes to a terminal F of the same Zr atom; H goes to a terminal F that isn't bonded to that Zr atom; H goes to a bridging F of the same Zr atom; H goes to a bridging F that isn't bonded to that Zr atom. 3 of the lowest paths were then tried in the DFT run that gave the path that was first chosen. Each saddle has a negative curvature in DFT, and was followed down on both sides. A lower path, or another reaction altogether, may exist. Any barrier between the gas and the path's start wasn't searched for in DFT. Where a path's products lie above its saddle, it was ranked mostly by their energy in the potential. The potential also searched for deeper bound states, from about 30 starts in which the ligand had already passed. In r²SCAN+rVV10, none had a rise to the products over 0.1 eV above the path's largest. DFT relaxed the adsorbed complex from a given start, which came from this gas on another form of this face.", "zero_point_terms": "They are harmonic, from the vibrations of 11 atoms at and around the reacting bonds, with all the others held.", "warnings": "The optimiser's points go through the program's interface for dynamics, which can warn of a trajectory's energy whenever the search jumps to an unrelated structure. A real change of electronic state at a given structure shows against its single point, and is then listed as a doubt."}, "known_errors": ["This sort missed our check against the temperatures at which chlorosilanes begin to exchange Cl for F on fluoride powders, which tests only an order. Over 14 cases, the path's highest point over the free reagent in r²SCAN+rVV10 put 16 of 22 like pairs (73%) in the measured order, where the mark was 75% and chance gives 50%. No other reagent or sort of surface was tested. Si(CH₃)₄, which doesn't react, lay above SiCl₄ on 5 of the 5 fluorides that have both values, where the mark was 5 of 6. No single step's measured barrier was found.", "A search with twice the effort and another seed led DFT to a highest saddle or a product over 0.1 eV lower in 8 of 28 repeated cases (by up to 1.19 eV), and to another sort of outcome in 3. On bare oxides alone, it found a lower one in 4 of 7. A finer k-mesh changed 14 cases' energies by 0.003 eV on average (0.4% of their mean size), and by at most 0.01.", "Molecules and crystals passed our check of the changes between like cases, against measured or tabulated enthalpies, which include the vibrations that these energies lack. r²SCAN+rVV10's mean errors, with their shares of the enthalpies' mean size, were 0.17 eV (5%) for 19 sublimations of halides, 0.10 eV (9%) for 13 gaseous dimers and adducts, 0.31 eV (33%) for 9 gas reactions that each exchange two to four F for Cl (half of it from InF₃ alone) and 0.33 eV (35%) for 4 reactions that form gaseous acetylacetonates. In the first two groups its values mostly lie above the enthalpies. On r²SCAN+rVV10's structures the four shares were 4, 8, 50 and 52% in HSE06-D3(BJ); 11, 10, 39 and 46% in rev-vdW-DF2; 43, 42, 41 and 53% in RPBE; 4, 5, 35 and 24% in ωB97M-V.", "Energies are electronic ones, extrapolated to no smearing, with no zero-point, thermal or entropy terms and no spin–orbit coupling. They hold for this slab and coverage, and the slab's size wasn't varied for this case."], "doubts": ["Some of these results are doubtful; see the notes after them."], "reacting_bonds": {"site_and_mechanism": "H goes to a terminal F that isn't bonded to that Zr atom", "bonds_to_form": ["Br167–Zr161", "H166–F149"], "bonds_to_break": ["H166–Br167"]}, "outcome": "One saddle was found on the path. The step's largest rise is from the path's end to the products apart. ", "values": [{"quantity": "barrier", "definition": "The energy of the saddle less that of the adsorbed complex. The path itself starts 0.12 eV above the latter, and no barrier between those two was calculated.", "eV": {"r²SCAN+rVV10": 0.32, "HSE06-D3(BJ)": 0.2, "rev-vdW-DF2": 0.18, "RPBE": -0.32, "ωB97M-V": 0.42}, "agreement": "The slab's 4 methods with dispersion span 0.24 eV, or 75% of r²SCAN+rVV10's value. RPBE, without dispersion, has the opposite sign to r²SCAN+rVV10.", "zero_point_term_to_add_eV": {"r²SCAN+rVV10": 0.0}}, {"quantity": "saddle's energy from the gas", "definition": "The energy of the saddle less that of the reactants apart. It's negative where the saddle lies below the gas's level.", "eV": {"r²SCAN+rVV10": -0.32, "HSE06-D3(BJ)": -0.37, "rev-vdW-DF2": -0.25, "RPBE": -0.01, "ωB97M-V": -0.13}, "agreement": "The slab's 4 methods with dispersion agree on the sign, and span 0.24 eV, or 75% of r²SCAN+rVV10's value.", "zero_point_term_to_add_eV": {"r²SCAN+rVV10": 0.06}}, {"quantity": "reverse barrier", "definition": "The energy of the saddle less that of the path's end.", "eV": {"r²SCAN+rVV10": 0.47, "HSE06-D3(BJ)": 0.35, "rev-vdW-DF2": 0.29, "RPBE": -0.15, "ωB97M-V": 0.52}, "agreement": "The slab's 4 methods with dispersion span 0.23 eV, or 49% of r²SCAN+rVV10's value. RPBE, without dispersion, has the opposite sign to r²SCAN+rVV10.", "zero_point_term_to_add_eV": {"r²SCAN+rVV10": -0.05}}, {"quantity": "largest rise", "definition": "Each method's own largest rise from one state to a later one, between the reactants and the products, among the states that it calculated. In r²SCAN+rVV10 it's from the path's end to the products apart.", "eV": {"r²SCAN+rVV10": 1.16, "HSE06-D3(BJ)": 0.99, "rev-vdW-DF2": 0.93, "RPBE": 0.5, "ωB97M-V": 1.05}, "agreement": "The slab's 4 methods with dispersion span 0.23 eV, or 20% of r²SCAN+rVV10's value.", "zero_point_term_to_add_eV": {"r²SCAN+rVV10": -0.05}}, {"quantity": "adsorption energy", "definition": "The energy of the adsorbed complex less that of the reactants apart. It's negative where the gas binds, before it reacts. The whole face wasn't searched.", "eV": {"r²SCAN+rVV10": -0.64, "HSE06-D3(BJ)": -0.57, "rev-vdW-DF2": -0.44, "RPBE": 0.3, "ωB97M-V": -0.55}, "agreement": "The slab's 4 methods with dispersion agree on the sign, and span 0.20 eV, or 31% of r²SCAN+rVV10's value. RPBE, without dispersion, has the opposite sign to r²SCAN+rVV10.", "zero_point_term_to_add_eV": {"r²SCAN+rVV10": 0.06}}, {"quantity": "reaction energy", "definition": "The energy of the products apart less that of the reactants apart. It's negative where the step releases energy. The surface after was relaxed from this path's end, and may not be in its lowest form.", "eV": {"r²SCAN+rVV10": 0.36, "HSE06-D3(BJ)": 0.27, "rev-vdW-DF2": 0.39, "RPBE": 0.48, "ωB97M-V": 0.4}, "agreement": "The slab's 4 methods with dispersion agree on the sign, and span 0.13 eV, or 36% of r²SCAN+rVV10's value. RPBE, without dispersion, has the same sign as r²SCAN+rVV10.", "zero_point_term_to_add_eV": {"r²SCAN+rVV10": 0.06}}, {"quantity": "reaction energy before anything leaves", "definition": "The energy of the path's end less that of the reactants apart.", "eV": {"r²SCAN+rVV10": -0.79, "HSE06-D3(BJ)": -0.71, "rev-vdW-DF2": -0.54, "RPBE": 0.14, "ωB97M-V": -0.65}, "agreement": "The slab's 4 methods with dispersion agree on the sign, and span 0.25 eV, or 32% of r²SCAN+rVV10's value. RPBE, without dispersion, has the opposite sign to r²SCAN+rVV10.", "zero_point_term_to_add_eV": {"r²SCAN+rVV10": 0.11}}, {"quantity": "desorption energy of what leaves", "definition": "The energy of the products apart less that of the path's end. It includes the surface's relaxation afterwards, and no barrier to it was searched for.", "eV": {"r²SCAN+rVV10": 1.16, "HSE06-D3(BJ)": 0.99, "rev-vdW-DF2": 0.93, "RPBE": 0.35, "ωB97M-V": 1.05}, "agreement": "The slab's 4 methods with dispersion agree on the sign, and span 0.23 eV, or 20% of r²SCAN+rVV10's value. RPBE, without dispersion, has the same sign as r²SCAN+rVV10.", "zero_point_term_to_add_eV": {"r²SCAN+rVV10": -0.05}}, {"quantity": "reaction energy once the surface has settled", "definition": "The same equation's energy, with the surface after in the lowest form that a separate search found for the ligand on that atom. It was relaxed by DFT, at a cutoff of 570 eV throughout, and no path to it was calculated. This record's doubts don't cover that form. It counts from the lower form of the starting surface, and not from the path's own. Any moves count from a rebuilt surface, 0.06 eV below the prepared one in r²SCAN+rVV10, in which the Zr atom has 6 F as neighbours. r²SCAN+rVV10 chose those forms, and in rev-vdW-DF2, RPBE and HSE06-D3(BJ) the path's own starting surface is lower, and in RPBE the path's own product is lower.", "eV": {"r²SCAN+rVV10": 0.24, "rev-vdW-DF2": 0.28, "RPBE": 0.33, "HSE06-D3(BJ)": 0.15, "ωB97M-V": 0.29}, "agreement": "The slab's 4 methods with dispersion agree on the sign, and span 0.14 eV, or 58% of r²SCAN+rVV10's value. RPBE, without dispersion, has the same sign as r²SCAN+rVV10."}], "rate_constants": {"about": "log₁₀ of rates in s⁻¹ over one saddle at one site, by harmonic transition-state theory. Each takes its method's energies, and r²SCAN+rVV10's quantum vibrations of the atoms that the zero-point terms cover, with those under 50 cm⁻¹ raised to that. The spread is that of the methods with dispersion. It isn't the whole error, since tunnelling, other paths, anharmonic motion and the other atoms' entropy are left out. None is given where a barrier is too low for the theory, or from a molecule that the method binds by under 3kT. They haven't been checked against measurements, and aren't rates of growth or etching.", "tables": [{"of": "From the gas over the saddle. It's for a free site and an ideal gas at 1 Torr, and holds while adsorbed molecules mostly desorb again. None is given where they would mostly fill the site. The products lie above this saddle, so the whole step can be far slower.", "rates": [{"celsius": 150, "log10_per_second": {"r²SCAN+rVV10": 4.7, "HSE06-D3(BJ)": null, "rev-vdW-DF2": 3.9, "RPBE": 1.1, "ωB97M-V": 2.4}}, {"celsius": 250, "log10_per_second": {"r²SCAN+rVV10": 4.1, "HSE06-D3(BJ)": 4.5, "rev-vdW-DF2": 3.4, "RPBE": 1.1, "ωB97M-V": 2.2}, "spread_in_decades": 2.3}, {"celsius": 350, "log10_per_second": {"r²SCAN+rVV10": 3.6, "HSE06-D3(BJ)": 4.0, "rev-vdW-DF2": 3.1, "RPBE": 1.2, "ωB97M-V": 2.1}, "spread_in_decades": 1.9}]}, {"of": "From the adsorbed complex over the saddle. The molecule can desorb instead, so this doesn't rank gases by how readily they react. The products lie above this saddle, so the whole step can be far slower.", "rates": [{"celsius": 150, "log10_per_second": {"r²SCAN+rVV10": 8.1, "HSE06-D3(BJ)": 9.5, "rev-vdW-DF2": 9.7, "RPBE": null, "ωB97M-V": 6.9}, "spread_in_decades": 2.8}, {"celsius": 250, "log10_per_second": {"r²SCAN+rVV10": 8.8, "HSE06-D3(BJ)": 9.9, "rev-vdW-DF2": 10.1, "RPBE": null, "ωB97M-V": 7.8}, "spread_in_decades": 2.3}, {"celsius": 350, "log10_per_second": {"r²SCAN+rVV10": 9.3, "HSE06-D3(BJ)": 10.2, "rev-vdW-DF2": 10.4, "RPBE": null, "ωB97M-V": 8.5}, "spread_in_decades": 1.9}]}, {"of": "Backwards from the path's end over the saddle. The molecule can desorb instead, so this doesn't rank gases by how readily they react.", "rates": [{"celsius": 150, "log10_per_second": {"r²SCAN+rVV10": 7.7, "HSE06-D3(BJ)": 9.2, "rev-vdW-DF2": 10.0, "RPBE": null, "ωB97M-V": 7.1}, "spread_in_decades": 2.9}, {"celsius": 250, "log10_per_second": {"r²SCAN+rVV10": 8.7, "HSE06-D3(BJ)": 9.9, "rev-vdW-DF2": 10.5, "RPBE": null, "ωB97M-V": 8.2}, "spread_in_decades": 2.3}, {"celsius": 350, "log10_per_second": {"r²SCAN+rVV10": 9.4, "HSE06-D3(BJ)": 10.4, "rev-vdW-DF2": 10.9, "RPBE": null, "ωB97M-V": 9.0}, "spread_in_decades": 1.9}]}]}, "states": {"about": "All of these are r²SCAN+rVV10's, unless a key names another method. An atom's number is its place in the cell, and a bonded neighbour is any atom within about 1.3 times the sum of the covalent radii, which at a saddle can be a mere contact. Energies count from the surface before the step, with any arriving gas far away. An imaginary wavenumber is from DFT's curvature along a direction that the optimiser's model gave, so its size is a lower limit. Stiff vibrations are the harmonic ones above 1300 cm⁻¹, of the atoms around the reacting bonds alone. A slab's gap and edges are those of the whole thin slab at its k-points, surface states and underside included, so they aren't the material's own. Where a molecule has no bound empty level, its LUMO is a state of its box. The dipole is the whole cell's, and is positive where its positive end is on top.", "in_order": [{"state": "the surface before the step", "is": "a minimum", "bonded_neighbours_Å": {"F149": "Zr26 1.89", "Zr161": "F164 1.88, F162 1.89, F165 2.09, F146 2.10, F163 2.16, F141 2.16"}, "bader_charges_e": {"F149": -0.65, "Zr161": 2.86}, "gap_eV": {"r²SCAN+rVV10": 5.22, "HSE06-D3(BJ)": 6.74}, "band_edges_from_the_vacuum_eV": {"r²SCAN+rVV10": {"highest_filled": -10.55, "lowest_empty": -5.33}, "HSE06-D3(BJ)": {"highest_filled": -11.74, "lowest_empty": -4.99}}, "dipole_e_Å": -0.05}, {"state": "the arriving gas", "is": "a molecule of HBr", "lengths_Å": {"H166–Br167": 1.42}, "stiff_vibrations_per_cm": [2637], "bonded_neighbours_Å": {"H166": "Br167 1.42", "Br167": "H166 1.42"}, "bader_charges_e": {"H166": 0.13, "Br167": -0.13}, "homo_lumo_gap_eV": {"r²SCAN+rVV10": 6.8, "HSE06-D3(BJ)": 7.32}}, {"state": "the adsorbed complex", "is": "a minimum off the path, the lowest that was found with the gas whole, which may lie at another site", "energy_eV": -0.64, "lengths_Å": {"H166–Br167": 1.47, "Br167–Zr25": 2.97, "H166–F144": 1.58}, "stiff_vibrations_per_cm": [2021], "bonded_neighbours_Å": {"Zr25": "F143 1.88, F133 2.02, F124 2.04, F110 2.06, F116 2.13, F119 2.15, Br167 2.97", "F144": "Zr24 1.96", "H166": "Br167 1.47", "Br167": "H166 1.47, Zr25 2.97"}, "bader_charges_e": {"Zr25": 2.85, "F144": -0.7, "H166": 0.33, "Br167": -0.25, "sum over the atoms from the gas": 0.08}, "gap_eV": {"r²SCAN+rVV10": 4.17, "HSE06-D3(BJ)": 5.16}, "dipole_e_Å": 0.08, "other_bonds_since_the_reactants": "Zr25–Br167 formed"}, {"state": "the path's start", "is": "a minimum", "energy_eV": -0.52, "lengths_Å": {"Br167–Zr161": 2.9, "H166–F149": 1.54, "H166–Br167": 1.48}}, {"state": "the saddle", "is": "a saddle", "energy_eV": -0.32, "lengths_Å": {"Br167–Zr161": 2.69, "H166–F149": 1.1, "H166–Br167": 1.74}, "angles_deg": {"H166–Br167–Zr161": 94, "Br167–H166–F149": 176}, "imaginary_wavenumber_per_cm": 21, "stiff_vibrations_per_cm": [1537], "bonded_neighbours_Å": {"F149": "H166 1.10, Zr26 2.11", "Zr161": "F164 1.88, F162 1.88, F165 2.15, F146 2.15, F141 2.17, Br167 2.69", "H166": "F149 1.10, Br167 1.74", "Br167": "H166 1.74, Zr161 2.69"}, "bader_charges_e": {"F149": -0.71, "Zr161": 2.75, "H166": 0.6, "Br167": -0.52}, "gap_eV": {"r²SCAN+rVV10": 3.29, "HSE06-D3(BJ)": 4.23}, "dipole_e_Å": -0.01, "other_bonds_since_the_reactants": "Zr161–F163 parted"}, {"state": "the path's end", "is": "a minimum", "energy_eV": -0.79, "lengths_Å": {"Br167–Zr161": 2.63, "H166–F149": 1.02, "H166–Br167": 1.88}, "stiff_vibrations_per_cm": [2287], "bonded_neighbours_Å": {"F149": "H166 1.02, Zr26 2.18", "Zr161": "F164 1.88, F162 1.99, F165 2.04, F141 2.10, F146 2.14, Br167 2.63", "H166": "F149 1.02, Br167 1.88", "Br167": "H166 1.88, Zr161 2.63"}, "bader_charges_e": {"F149": -0.73, "Zr161": 2.78, "H166": 0.66, "Br167": -0.55}, "gap_eV": {"r²SCAN+rVV10": 3.78, "HSE06-D3(BJ)": 4.72}, "dipole_e_Å": 0.27, "other_bonds_since_the_reactants": "Zr23–F162 formed, and Zr161–F163 parted"}, {"state": "the surface after the step", "is": "a minimum", "lengths_Å": {"Br167–Zr161": 2.5}, "bonded_neighbours_Å": {"Zr161": "F164 1.87, F162 2.00, F165 2.05, F141 2.20, F146 2.26, Br167 2.50", "Br167": "Zr161 2.50"}, "bader_charges_e": {"Zr161": 2.73, "Br167": -0.56}, "gap_eV": {"r²SCAN+rVV10": 2.98, "HSE06-D3(BJ)": 3.91}, "band_edges_from_the_vacuum_eV": {"r²SCAN+rVV10": {"highest_filled": -8.21, "lowest_empty": -5.23}, "HSE06-D3(BJ)": {"highest_filled": -8.79, "lowest_empty": -4.88}}, "dipole_e_Å": 0.02, "other_bonds_since_the_reactants": "Zr23–F162 formed, and Zr161–F163 parted"}, {"state": "the leaving gas", "is": "a molecule of HF", "lengths_Å": {"H166–F149": 0.92}, "stiff_vibrations_per_cm": [4093], "bonded_neighbours_Å": {"F149": "H166 0.92", "H166": "F149 0.92"}, "bader_charges_e": {"F149": -0.72, "H166": 0.72}, "homo_lumo_gap_eV": {"r²SCAN+rVV10": 9.74, "HSE06-D3(BJ)": 10.74}}]}, "structures": {"about": "Positions in Å of the reacting groups and the atoms that hold them, with the vacuum along +z. The minima and saddles are r²SCAN+rVV10's. The slab is periodic in its plane, so two bonded atoms may be printed a cell apart.", "the path's start": "Zr26 12.40 7.25 17.15; F141 8.06 9.58 18.65; F146 10.88 7.71 18.59; F149 13.38 7.79 18.77; Zr161 9.60 8.75 19.92; F162 9.12 10.20 21.02; F163 10.66 10.44 18.77; F164 9.51 7.53 21.35; F165 8.36 7.15 19.10; H166 12.88 8.52 20.03; Br167 12.19 9.18 21.16", "the saddle": "Zr26 12.33 7.25 17.11; F141 8.13 9.35 18.58; F146 10.68 7.71 18.51; F149 13.22 7.68 18.97; Zr161 9.44 8.50 20.09; F162 9.43 10.32 20.54; F163 11.37 11.18 18.88; F164 8.60 7.90 21.65; F165 8.28 6.88 19.30; H166 12.69 7.90 19.90; Br167 11.78 8.15 21.37", "the path's end": "Zr26 12.37 7.24 17.05; F141 7.94 9.54 18.67; F146 10.72 7.54 18.38; F149 13.21 7.59 19.03; Zr161 9.49 8.62 19.75; F162 10.35 10.20 18.91; F163 11.84 12.14 18.68; F164 8.58 9.12 21.32; F165 8.33 6.99 19.36; H166 12.65 7.80 19.86; Br167 11.53 8.11 21.34"}, "notes_on_the_results": {"doubts": ["At the saddle none of the step's own bonds is clearly forming or breaking: each is either well beyond a bond's length or little changed by the unstable mode, in which Br167 moves most. So it's either a very loose saddle or that of another motion on the way, such as a group's turning. Values that rest on it are this path's, and a better path may lie lower.", "In the adsorbed complex, from which the barrier counts, the gas is bonded to Zr25 and not to the reacting site. It binds there by 0.64 eV in r²SCAN+rVV10, so much of that value may be its release, and not the reaction's own barrier.", "This path leaves the surface 0.18 eV above its lowest form, so its reaction energy, and any rise to its products, overstate what the exchange has to cost from this start."]}, "run_times": ["search for a molecule's low forms with the learned potential OrbMol-v2, 2 runs (2 atoms): 9 to 16 s each on 8 vCPUs (AMD EPYC).", "search for the step's paths with the learned potential PET-MAD and D3(BJ) (167 atoms): 11,492 s on 16 vCPUs (AMD EPYC).", "r²SCAN+rVV10 relaxation, with the learned potential PET-MAD choosing the steps, 21 runs (165 to 167 atoms): 95 to 391 s each on 16 vCPUs (AMD EPYC, AMD EPYC 9755, Intel Xeon, Intel Xeon 6975P-C).", "r²SCAN+rVV10 single point, with a search for lower electronic states, 27 runs (165 to 167 atoms): 158 to 458 s each on 16 vCPUs (AMD EPYC, AMD EPYC 9755, Intel Xeon, Intel Xeon 6975P-C).", "r²SCAN+rVV10 relaxation of a molecule in the DFT code, with the learned potential PET-MAD choosing the steps, 3 runs (2 atoms): 12 to 20 s each on 8 vCPUs (AMD EPYC, Intel Xeon 6975P-C).", "r²SCAN+rVV10 single point of a molecule in the DFT code, with a search for lower electronic states, 5 runs (2 atoms): 13 to 36 s each on 8 vCPUs (AMD EPYC).", "r²SCAN+rVV10 search for saddles and their ends in the DFT code, with the learned potential PET-MAD choosing the steps (167 atoms): 2,322 s on 16 vCPUs (Intel Xeon).", "rev-vdW-DF2 single point of a molecule in the DFT code, with a search for lower electronic states, 4 runs (2 atoms): 14 to 19 s each on 8 vCPUs (AMD EPYC).", "RPBE single point of a molecule in the DFT code, with a search for lower electronic states, 4 runs (2 atoms): 8 to 9 s each on 8 vCPUs (AMD EPYC).", "HSE06-D3(BJ) single point of a molecule in the DFT code, with a search for lower electronic states, 4 runs (2 atoms): 13 to 21 s each on 8 vCPUs (AMD EPYC).", "ωB97M-V single point of a molecule in the DFT code, with a search for lower electronic states, 4 runs (2 atoms): 32 to 66 s each on 8 vCPUs (AMD EPYC).", "rev-vdW-DF2 single point, with a search for lower electronic states, 4 runs (165 to 167 atoms): 61 to 187 s each on 16 vCPUs (AMD EPYC, AMD EPYC 9755, Intel Xeon 6975P-C).", "RPBE single point, with a search for lower electronic states, 4 runs (165 to 167 atoms): 44 to 178 s each on 16 vCPUs (AMD EPYC, AMD EPYC 9755, Intel Xeon 6975P-C).", "HSE06-D3(BJ) single point, with a search for lower electronic states (165 atoms): 18 s on one H200.", "ωB97M-V single point, with a search for lower electronic states (165 atoms): 57 s on one H200.", "rev-vdW-DF2 single points on 4 structures in the DFT code, with a search for lower electronic states, 2 runs (167 atoms): 472 to 669 s each on 16 vCPUs (AMD EPYC, AMD EPYC 9755).", "RPBE single points on 4 structures in the DFT code, with a search for lower electronic states, 2 runs (167 atoms): 405 to 442 s each on 16 vCPUs (AMD EPYC 9755, Intel Xeon).", "HSE06-D3(BJ) single points on 4 structures in the DFT code, with a search for lower electronic states, 2 runs (167 atoms): 82 to 89 s each on one H100.", "ωB97M-V single points on 4 structures in the DFT code, with a search for lower electronic states, 2 runs (167 atoms): 271 to 276 s each on one H100.", "r²SCAN+rVV10 force constants by finite differences in the DFT code, 10 runs (165 to 167 atoms): 675 to 2,302 s each on 16 vCPUs (AMD EPYC, AMD EPYC 9755, Intel Xeon, Intel Xeon 6975P-C, Intel Xeon Platinum 8488C).", "r²SCAN+rVV10 force constants by finite differences in the DFT code, 2 runs (2 atoms): 31 to 41 s each on 8 vCPUs (AMD EPYC).", "search for bound states with the learned potential PET-MAD and D3(BJ), 2 runs (167 atoms): 327 to 555 s each on 16 vCPUs (AMD EPYC, Intel Xeon 6975P-C).", "HSE06-D3(BJ) single point, with a search for lower electronic states, 3 runs (165 to 167 atoms): 23 to 24 s each on one H100.", "ωB97M-V single point, with a search for lower electronic states, 3 runs (165 to 167 atoms): 60 to 81 s each on one H100.", "r²SCAN+rVV10 search for a saddle and its ends in the DFT code, with the learned potential PET-MAD choosing the steps (167 atoms): 1,326 s on 16 vCPUs (AMD EPYC 9755).", "search for low forms with the learned potential PET-MAD and D3(BJ), 3 runs (160 to 165 atoms): 2,609 to 4,687 s each on 16 vCPUs (AMD EPYC, Intel Xeon).", "search for low forms with the learned potential PET-MAD and D3(BJ) (165 atoms): 3,458 s on 32 vCPUs (AMD EPYC).", "r²SCAN+rVV10 relaxation of a molecule in the DFT code, with the learned potential OrbMol-v2 choosing the steps, 2 runs (2 atoms): 12 to 13 s each on 16 vCPUs (AMD EPYC)."]}